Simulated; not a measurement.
{"title": "First ligand exchange, on hydroxylated monoclinic ZrO₂(001), with 7.5 bridging OH per nm²: TaCl₅ binds at O–H and loses Cl as HCl", "sort": "first ligand exchange", "process": "Steps of this sort occur in a precursor's half-cycle of atomic layer deposition. These molecules and this surface are one of many combinations that were calculated for comparison, and need not be a working process.", "equation": "O–H* + TaCl₅ → O–TaCl₄* + HCl", "notation": "A star marks what is bound to the surface.", "surface": "hydroxylated monoclinic ZrO₂(001), with 7.5 bridging OH per nm²", "molecules": ["TaCl₅, tantalum pentachloride", "HCl, hydrogen chloride"], "series": [{"series": "on several surfaces: TaCl₅ binds at X–H and loses Cl as HCl", "what_changes": "the surface", "here": "hydroxylated monoclinic ZrO₂(001), with 7.5 bridging OH per nm²"}, {"series": "on hydroxylated monoclinic ZrO₂(001), with 7.5 bridging OH per nm²: TaL₅ binds at O–H and loses L as HL", "what_changes": "the ligand L", "here": "Cl"}, {"series": "on hydroxylated monoclinic ZrO₂(001), with 7.5 bridging OH per nm²: TaCl₅ loses one Cl after another, the first as it arrives from the gas", "what_changes": "the number of ligands already lost", "here": 0}], "method": {"slab": "The slab was cut from the bulk crystal, with 4 trilayers, of which the lowest is held. Water was split on it, at places that were sought with the learned potential PET-MAD and ranked in r²SCAN+rVV10. Its back has the same ending, which is held too. The cell has r²SCAN+rVV10's own lattice constants. For this record DFT relaxed all but the 36 held atoms of the slab's 120 (Zr₃₂H₁₆O₇₂), in a periodic cell of 10.26 by 10.46 Å at 90° (1.07 nm²) that is 27.5 Å high. Any DFT that went into making the slab beforehand, as for its lattice constants, was done in our DFT code, another plane-wave PAW code.", "dft": "Plane-wave PAW DFT in VASP 6.6.1, with a cutoff of 500 eV, the Γ point alone, Gaussian smearing of 0.01 eV and a dipole correction. Each gas is one molecule in a box, at the same cutoff. The PAW datasets are VASP's Cl_h, H_GW, O_GW_new, Ta_sv_GW and Zr_sv_GW, whose projectors are applied in real space on slabs. Structures were converged on r²SCAN+rVV10's own forces, to 0.03 eV/Å unless a doubt says otherwise, by our optimiser, in which a learned potential only chooses the next point. Each energy is then a single point from a fresh start, with its total moment held at a whole number. Where a closed shell on a slab had orbitals that polarise easily, or a narrow gap, a start with opposed moments was tried too, and a triplet if that won, if the gap was narrow or, in r²SCAN+rVV10, if one atom had filled and empty levels close together. A molecule with a small gap was tried at other total moments. Other methods began from r²SCAN+rVV10's moments, and on a slab kept an open shell's total. The lowest state is given, and that search can miss a lower one. The values in HSE06-D3(BJ), rev-vdW-DF2 and RPBE are such single points on r²SCAN+rVV10's structures, and not those methods' own minima or saddles. RPBE has no dispersion term, so can put a state that dispersion binds, as it does a large adsorbed molecule, far too high. Short launches in RPBE start each run, seed its spins, and print the charges of r²SCAN+rVV10's orbitals, which they then hold still. Their energies and forces, of which VASP can warn, aren't used.", "search": "Paths were searched with the potential PET-MAD (PET-MAD-S 1.6, learned from r²SCAN without spin), with D3(BJ) added. From 28 choices of reacting atoms it relaxed 207 poses with the bonds half made, tried to climb from 33 of them to saddles, and drove the bonds from 20 other starts, and found 7 paths, repeats included. The choices were of these sorts: at an OH bonded to two Zr, with that group's own hydrogen; at an OH bonded to two Zr, with the proton of a neighbour, an OH bonded to two Zr; at an O atom bonded to two Zr, with the proton of a neighbour, an OH bonded to two Zr; at an OH bonded to two Zr, with that group's own hydrogen, from a start that also touches an OH bonded to two Zr; at an OH bonded to two Zr, with that group's own hydrogen, from a start that also touches an O atom bonded to two Zr. A second learned potential made 167 further searches for saddles and relaxed 200 poses of the adsorbed gas. 5 of the lowest paths were then tried in DFT. The record gives one that runs downhill from the gas if there is one, and otherwise the lowest, preferring those without side reactions. Each saddle has a negative curvature in DFT, and was followed down on both sides. A lower path, or another reaction altogether, may exist. Any barrier between the gas and the path's start wasn't searched for in DFT.", "zero_point_terms": "They are harmonic, from the vibrations of 13 atoms at and around the reacting bonds, with all the others held. Each is for r²SCAN+rVV10's own states, and needn't suit a method whose value is between others. DFT's are from central differences of 0.03 Å, which soften the turning of an X–H, so that a free H₂'s or HF's reads up to about 200i cm⁻¹. "}, "known_errors": ["This sort of step missed our check against measurements. Against 4 measured apparent activation energies, of silanes with silica's OH and of water with Al–CH₃, with zero-point terms added, r²SCAN+rVV10 was off by 0.27 eV on average (31% of their mean size), and too low in 2. On the same structures the error was 0.26 eV (30%) in HSE06-D3(BJ), 0.28 eV (33%) in rev-vdW-DF2, 0.48 eV (56%) in RPBE. Of 5 differences over 0.3 eV between those cases, r²SCAN+rVV10 had the right sign in 3, and was off by 0.45 eV (55%) on average. One reference was measured in supercritical CO₂, and one is our slope through two measured rates. No barrier of a metal precursor, or on a nitride, was checked. As a rough test of energies, one molecule's ligand exchanges in r²SCAN+rVV10 released this share of a whole cycle's measured heat, which includes the film's condensation: 72% for Al₂O₃. These checks, and any counts of repeated searches, are from calculations in our DFT code, another code. On our DFT code's structures for 81 cases, VASP's barriers and energies differed from that code's by a mean 0.016 eV in r²SCAN+rVV10 (1.4% of their mean size), by 0.009 eV or less in HSE06-D3(BJ) and RPBE (under 1%), and by 0.031 eV in rev-vdW-DF2 (3%). In the 38 quickest of 64 cases that were repeated whole, r²SCAN+rVV10's values differed by a median 0.013 eV (1%). But three of those searches ended with another path or site, and had values up to fourfold, or 1.5 eV, apart.", "In 97 random steps of this kind, searched with one potential, a second search with twice the tries found a path more than 0.1 eV lower, or one with no barrier, in 16, where barriers averaged 0.9 eV. Three slower ones hadn't ended, and neither search can find a mechanism that wasn't among its routes.", "In our DFT code, a finer k-mesh moved barriers and reaction energies by under 0.01 eV on average (under 1%), and by 0.17 eV at most.", "Energies are electronic ones, extrapolated to no smearing, with no zero-point, thermal or entropy terms and no spin–orbit coupling. They hold for this slab and coverage, and the slab's size wasn't varied for this case."], "doubts": ["Some of these results are doubtful; see the notes after them."], "reacting_bonds": {"site_and_mechanism": "at an OH bonded to two Zr, with the proton of a neighbour, an OH bonded to two Zr", "bonds_to_form": ["H110–Cl122", "Ta121–O114"], "bonds_to_break": ["O103–H110"], "pairs_that_the_search_drew_together": ["H117–O103"], "bonds_free_to_break_or_stay": ["Ta121–Cl122", "O114–H117"]}, "outcome": "Two saddles were found on the path. The path's largest rise is from intermediate 1 to the products apart.", "values": [{"quantity": "barrier", "definition": "The energy of saddle 2 less that of intermediate 1. It's the path's largest rise from a minimum to a later saddle.", "eV": {"r²SCAN+rVV10": 1.49, "HSE06-D3(BJ)": 1.55, "rev-vdW-DF2": 1.33, "RPBE": 1.09}, "agreement": "The slab's 3 methods with dispersion span 0.22 eV, or 15% of r²SCAN+rVV10's value.", "zero_point_term_to_add_eV": {"r²SCAN+rVV10": -0.1}}, {"quantity": "saddle's energy from the gas", "definition": "The energy of saddle 2 less that of the reactants apart. It's negative where the saddle lies below the gas's level.", "eV": {"r²SCAN+rVV10": -1.1, "HSE06-D3(BJ)": -1.34, "rev-vdW-DF2": -0.9, "RPBE": 0.53}, "agreement": "The slab's 3 methods with dispersion agree on the sign, and span 0.44 eV, or 40% of r²SCAN+rVV10's value. RPBE, without dispersion, has the opposite sign to r²SCAN+rVV10.", "zero_point_term_to_add_eV": {"r²SCAN+rVV10": -0.08}}, {"quantity": "reverse barrier, out of an earlier well", "definition": "The energy of saddle 1 less that of intermediate 1. It's the largest such rise on the way back from the path's end. Intermediate 1 comes before the step's own change is complete, and from the path's end back to it the largest rise is only 0.13 eV in r²SCAN+rVV10.", "eV": {"r²SCAN+rVV10": 1.29, "HSE06-D3(BJ)": 1.35, "rev-vdW-DF2": 1.2, "RPBE": 1.01}, "agreement": "The slab's 3 methods with dispersion span 0.15 eV, or 12% of r²SCAN+rVV10's value.", "zero_point_term_to_add_eV": {"r²SCAN+rVV10": -0.1}}, {"quantity": "largest rise", "definition": "Each method's own largest rise from one state to a later one, between the reactants and the products, among the states that it calculated. In r²SCAN+rVV10 it's from intermediate 1 to the products apart.", "eV": {"r²SCAN+rVV10": 1.75, "HSE06-D3(BJ)": 1.79, "rev-vdW-DF2": 1.54, "RPBE": 1.09}, "agreement": "The slab's 3 methods with dispersion span 0.25 eV, or 14% of r²SCAN+rVV10's value.", "zero_point_term_to_add_eV": {"r²SCAN+rVV10": -0.14}}, {"quantity": "adsorption energy", "definition": "The energy of the adsorbed complex less that of the reactants apart. It's negative where the gas binds, before it reacts. Only places near the reacting sites were searched.", "eV": {"r²SCAN+rVV10": -2.3, "HSE06-D3(BJ)": -2.63, "rev-vdW-DF2": -1.96, "RPBE": -0.01}, "agreement": "The slab's 3 methods with dispersion agree on the sign, and span 0.67 eV, or 29% of r²SCAN+rVV10's value.", "zero_point_term_to_add_eV": {"r²SCAN+rVV10": 0.05}}, {"quantity": "reaction energy", "definition": "The energy of the products apart less that of the reactants apart. It's negative where the step releases energy. The surface after was relaxed from this path's end, and may not be in its lowest form.", "eV": {"r²SCAN+rVV10": -0.83, "HSE06-D3(BJ)": -1.1, "rev-vdW-DF2": -0.7, "RPBE": 0.3}, "agreement": "The slab's 3 methods with dispersion agree on the sign, and span 0.40 eV, or 48% of r²SCAN+rVV10's value. RPBE, without dispersion, has the opposite sign to r²SCAN+rVV10.", "zero_point_term_to_add_eV": {"r²SCAN+rVV10": -0.12}}, {"quantity": "reaction energy to the lowest product found", "definition": "The same equation's energy, to the lowest product of a separate search over sites and conformers, which a learned potential proposed and DFT relaxed. No path to that product was calculated. This case's series take this value. Its route or site, before it relaxed: at an O atom bonded to two Zr, with the proton of a neighbour, an OH bonded to two Zr. In it O106 is bonded to Ta121, Zr100 and Zr96; O116 is bonded to Ta121, Zr96 and Zr99; Ta121 is bonded to O116, O106, Cl125, Cl124, Cl122 and Cl126.", "eV": {"r²SCAN+rVV10": -1.98, "HSE06-D3(BJ)": -2.31, "rev-vdW-DF2": -1.73, "RPBE": -0.43}, "agreement": "The slab's 3 methods with dispersion agree on the sign, and span 0.58 eV, or 29% of r²SCAN+rVV10's value. RPBE, without dispersion, has the same sign as r²SCAN+rVV10."}, {"quantity": "reaction energy before anything leaves", "definition": "The energy of the path's end less that of the reactants apart.", "eV": {"r²SCAN+rVV10": -1.22, "HSE06-D3(BJ)": -1.48, "rev-vdW-DF2": -1.02, "RPBE": 0.42}, "agreement": "The slab's 3 methods with dispersion agree on the sign, and span 0.46 eV, or 38% of r²SCAN+rVV10's value. RPBE, without dispersion, has the opposite sign to r²SCAN+rVV10.", "zero_point_term_to_add_eV": {"r²SCAN+rVV10": -0.06}}, {"quantity": "desorption energy of what leaves", "definition": "The energy of the products apart less that of the path's end. It includes the surface's relaxation afterwards, and no barrier to it was searched for.", "eV": {"r²SCAN+rVV10": 0.39, "HSE06-D3(BJ)": 0.38, "rev-vdW-DF2": 0.32, "RPBE": -0.12}, "agreement": "The slab's 3 methods with dispersion agree on the sign, and span 0.07 eV, or 18% of r²SCAN+rVV10's value. RPBE, without dispersion, has the opposite sign to r²SCAN+rVV10.", "zero_point_term_to_add_eV": {"r²SCAN+rVV10": -0.06}}], "rate_constants": {"about": "log₁₀ of rates in s⁻¹ over one saddle at one site, by harmonic transition-state theory. Each takes its method's energies, and r²SCAN+rVV10's quantum vibrations of the atoms that the zero-point terms cover, with those under 50 cm⁻¹ raised to that. The spread is that of the methods with dispersion. It isn't the whole error, since tunnelling, other paths, anharmonic motion and the other atoms' entropy are left out. None is given where a barrier is too low for the theory, or from a molecule that the method binds by under 3kT. They haven't been checked against measurements, and aren't rates of growth or etching.", "tables": [{"of": "From intermediate 1 over saddle 2. The products lie above this saddle, so the whole step can be far slower. ", "rates": [{"celsius": 100, "log10_per_second": {"r²SCAN+rVV10": -5.2, "HSE06-D3(BJ)": -6.1, "rev-vdW-DF2": -3.1, "RPBE": 0.2}, "spread_in_decades": 3.0}, {"celsius": 200, "log10_per_second": {"r²SCAN+rVV10": -1.2, "HSE06-D3(BJ)": -1.8, "rev-vdW-DF2": 0.5, "RPBE": 3.1}, "spread_in_decades": 2.3}, {"celsius": 300, "log10_per_second": {"r²SCAN+rVV10": 1.5, "HSE06-D3(BJ)": 0.9, "rev-vdW-DF2": 2.9, "RPBE": 5.0}, "spread_in_decades": 2.0}, {"celsius": 400, "log10_per_second": {"r²SCAN+rVV10": 3.4, "HSE06-D3(BJ)": 2.9, "rev-vdW-DF2": 4.5, "RPBE": 6.4}, "spread_in_decades": 1.6}]}, {"of": "Backwards from intermediate 1 over saddle 1. ", "rates": [{"celsius": 100, "log10_per_second": {"r²SCAN+rVV10": -3.4, "HSE06-D3(BJ)": -4.1, "rev-vdW-DF2": -2.2, "RPBE": 0.4}, "spread_in_decades": 1.9}, {"celsius": 200, "log10_per_second": {"r²SCAN+rVV10": 0.0, "HSE06-D3(BJ)": -0.6, "rev-vdW-DF2": 1.0, "RPBE": 3.1}, "spread_in_decades": 1.6}, {"celsius": 300, "log10_per_second": {"r²SCAN+rVV10": 2.3, "HSE06-D3(BJ)": 1.8, "rev-vdW-DF2": 3.0, "RPBE": 4.8}, "spread_in_decades": 1.2}, {"celsius": 400, "log10_per_second": {"r²SCAN+rVV10": 3.8, "HSE06-D3(BJ)": 3.4, "rev-vdW-DF2": 4.5, "RPBE": 6.0}, "spread_in_decades": 1.1}]}]}, "notes": ["Where two minima follow each other on the path, the saddle between them wasn't located. They can differ in conformation or in bonding.", "HSE06-D3(BJ)'s exact exchange is on VASP's coarser grid (PRECFOCK = Fast). "], "states": {"about": "All of these are r²SCAN+rVV10's, unless a key names another method. An atom's number is its place in the cell, and a bonded neighbour is any atom within about 1.3 times the sum of the covalent radii, which at a saddle can be a mere contact. Energies count from the surface before the step, with any arriving gas far away. An imaginary wavenumber is from DFT's curvature along a direction that the optimiser's model gave, so its size is roughly a lower limit. Stiff vibrations are the harmonic ones above 1300 cm⁻¹, of the atoms around the reacting bonds alone. A slab's gap and edges are those of the whole thin slab at its k-points, surface states and underside included, so they aren't the material's own. Where a molecule has no bound empty level, its LUMO is a state of its box. The dipole is the whole cell's, and is positive where its positive end is on top. Bader's charges are from VASP's smooth valence density, in basins that critic2 found, and in tests lay up to 0.23 e from those of our DFT code (about 6% of Si's, and 10% of H's). ", "in_order": [{"state": "the surface before the step", "is": "a minimum", "lengths_Å": {"O103–H110": 0.98, "H117–O103": 3.4, "O114–H117": 0.96}, "stiff_vibrations_per_cm": [3537, 3810], "bonded_neighbours_Å": {"O103": "H110 0.98, Zr99 2.17, Zr94 2.20", "H110": "O103 0.98", "O114": "H117 0.96, Zr97 2.16, Zr94 2.22", "H117": "O114 0.96"}, "bader_charges_e": {"O103": -1.36, "H110": 0.66, "O114": -1.32, "H117": 0.64}, "gap_eV": {"r²SCAN+rVV10": 4.39, "HSE06-D3(BJ)": 5.52}, "band_edges_from_the_vacuum_eV": {"r²SCAN+rVV10": {"highest_filled": -7.1, "lowest_empty": -2.71}, "HSE06-D3(BJ)": {"highest_filled": -7.86, "lowest_empty": -2.35}}, "dipole_e_Å": -0.02}, {"state": "the arriving gas", "is": "a molecule of TaCl₅", "lengths_Å": {"Ta121–Cl122": 2.27}, "bonded_neighbours_Å": {"Ta121": "Cl124 2.27, Cl123 2.27, Cl122 2.27, Cl126 2.32, Cl125 2.32", "Cl122": "Ta121 2.27"}, "bader_charges_e": {"Ta121": 2.5, "Cl122": -0.48}, "homo_lumo_gap_eV": {"r²SCAN+rVV10": 3.79, "HSE06-D3(BJ)": 4.65}}, {"state": "the adsorbed complex", "is": "a minimum off the path, the lowest that was found with the gas whole, which may lie at another site", "energy_eV": -2.3, "lengths_Å": {"Ta121–Cl122": 2.57, "Ta121–O105": 1.96, "Ta121–O114": 2.15}, "stiff_vibrations_per_cm": [3339, 3688], "bonded_neighbours_Å": {"O105": "Ta121 1.96, Zr97 2.13, Zr93 2.19", "O114": "H117 0.97, Ta121 2.15, Zr97 2.27, Zr94 2.50", "Ta121": "O105 1.96, O114 2.15, Cl126 2.30, Cl124 2.38, Cl125 2.43, Cl122 2.57, Cl123 2.68", "Cl122": "Ta121 2.57, Zr99 2.78"}, "bader_charges_e": {"O105": -1.23, "O114": -1.31, "Ta121": 2.66, "Cl122": -0.64, "sum over the atoms from the gas": -0.25}, "gap_eV": {"r²SCAN+rVV10": 2.96, "HSE06-D3(BJ)": 3.89}, "dipole_e_Å": -0.67, "other_bonds_since_the_reactants": "Zr97–Cl123, Zr99–Cl122 and O105–Ta121 formed"}, {"state": "the path's start", "is": "a minimum", "energy_eV": -1.36, "lengths_Å": {"H110–Cl122": 2.66, "Ta121–O114": 2.08, "O103–H110": 0.97, "H117–O103": 2.16, "Ta121–Cl122": 2.37, "O114–H117": 1.0}, "other_bonds_since_the_reactants": "Zr97–Cl126 formed"}, {"state": "saddle 1", "is": "a saddle", "energy_eV": -1.29, "lengths_Å": {"H110–Cl122": 2.55, "Ta121–O114": 2.01, "O103–H110": 0.97, "H117–O103": 2.3, "Ta121–Cl122": 2.37, "O114–H117": 1.13}, "angles_deg": {"O103–H110–Cl122": 164, "Ta121–Cl122–H110": 84, "Cl122–Ta121–O114": 84, "H117–O114–Ta121": 107}, "imaginary_wavenumber_per_cm": 691, "stiff_vibrations_per_cm": [1686, 3641], "bonded_neighbours_Å": {"O103": "H110 0.97, Zr99 2.18, Zr94 2.19", "H110": "O103 0.97", "O114": "H117 1.13, Ta121 2.01, Zr97 2.35, Zr94 2.40", "H117": "O114 1.13, Zr97 2.18", "Ta121": "O114 2.01, Cl124 2.29, Cl125 2.29, Cl123 2.35, Cl122 2.37, Cl126 2.54", "Cl122": "Ta121 2.37"}, "bader_charges_e": {"O103": -1.35, "H110": 0.65, "O114": -1.31, "H117": 0.64, "Ta121": 2.63, "Cl122": -0.58}, "gap_eV": {"r²SCAN+rVV10": 3.31, "HSE06-D3(BJ)": 4.33}, "dipole_e_Å": -0.54, "other_bonds_since_the_reactants": "Zr97–Cl126 formed"}, {"state": "intermediate 1", "is": "a minimum", "energy_eV": -2.58, "lengths_Å": {"H110–Cl122": 2.34, "Ta121–O114": 1.89, "O103–H110": 0.97, "H117–O103": 3.03, "Ta121–Cl122": 2.45, "O114–H117": 2.74}, "stiff_vibrations_per_cm": [3359, 3572], "bonded_neighbours_Å": {"O103": "H110 0.97, Zr94 2.18, Zr99 2.18", "H110": "O103 0.97", "O114": "Ta121 1.89, Zr97 2.22, Zr94 2.29", "H117": "O105 0.98", "Ta121": "O114 1.89, Cl125 2.28, Cl124 2.32, Cl123 2.36, Cl122 2.45, Cl126 2.59", "Cl122": "Ta121 2.45"}, "bader_charges_e": {"O103": -1.36, "H110": 0.66, "O114": -1.23, "H117": 0.67, "Ta121": 2.64, "Cl122": -0.63}, "gap_eV": {"r²SCAN+rVV10": 3.41, "HSE06-D3(BJ)": 4.39}, "dipole_e_Å": -0.66, "other_bonds_since_the_reactants": "Zr97–Cl126 and O105–H117 formed"}, {"state": "intermediate 2", "is": "a minimum", "energy_eV": -2.33, "lengths_Å": {"H110–Cl122": 2.29, "Ta121–O114": 1.9, "O103–H110": 0.98, "H117–O103": 1.84, "Ta121–Cl122": 2.39, "O114–H117": 2.43}, "other_bonds_since_the_reactants": "Zr97–Cl126 and O105–H117 formed"}, {"state": "saddle 2", "is": "a saddle", "energy_eV": -1.1, "lengths_Å": {"H110–Cl122": 1.29, "Ta121–O114": 1.84, "O103–H110": 2.68, "H117–O103": 0.99, "Ta121–Cl122": 2.99, "O114–H117": 2.28}, "angles_deg": {"O103–H110–Cl122": 113, "Ta121–Cl122–H110": 93, "Cl122–Ta121–O114": 85, "H117–O114–Ta121": 120}, "imaginary_wavenumber_per_cm": 219, "stiff_vibrations_per_cm": [2887, 3211], "bonded_neighbours_Å": {"O103": "H117 0.99, Zr99 2.18, Zr94 2.21", "H110": "Cl122 1.29", "O114": "Ta121 1.84, Zr97 2.27, Zr94 2.35", "H117": "O103 0.99", "Ta121": "O114 1.84, Cl123 2.27, Cl125 2.30, Cl124 2.34, Cl126 2.45, Cl122 2.99", "Cl122": "H110 1.29, Ta121 2.99"}, "bader_charges_e": {"O103": -1.37, "H110": 0.32, "O114": -1.18, "H117": 0.65, "Ta121": 2.61, "Cl122": -0.28}, "gap_eV": {"r²SCAN+rVV10": 3.17, "HSE06-D3(BJ)": 4.21}, "dipole_e_Å": -0.32, "other_bonds_since_the_reactants": "Zr97–Cl126 formed"}, {"state": "the path's end", "is": "a minimum", "energy_eV": -1.22, "lengths_Å": {"H110–Cl122": 1.29, "Ta121–O114": 1.84, "O103–H110": 4.21, "H117–O103": 0.99, "Ta121–Cl122": 3.03, "O114–H117": 2.27}, "stiff_vibrations_per_cm": [2892, 3291], "bonded_neighbours_Å": {"O103": "H117 0.99, Zr99 2.18, Zr94 2.19", "H110": "Cl122 1.29", "O114": "Ta121 1.84, Zr97 2.26, Zr94 2.37", "H117": "O103 0.99", "Ta121": "O114 1.84, Cl123 2.26, Cl125 2.30, Cl124 2.36, Cl126 2.44, Cl122 3.03", "Cl122": "H110 1.29, Ta121 3.03"}, "bader_charges_e": {"O103": -1.37, "H110": 0.31, "O114": -1.17, "H117": 0.66, "Ta121": 2.61, "Cl122": -0.28}, "gap_eV": {"r²SCAN+rVV10": 3.17, "HSE06-D3(BJ)": 4.22}, "dipole_e_Å": -0.18, "other_bonds_since_the_reactants": "Zr97–Cl126 formed"}, {"state": "the surface after the step", "is": "a minimum", "lengths_Å": {"Ta121–O114": 1.84, "H117–O103": 0.99, "O114–H117": 2.33}, "stiff_vibrations_per_cm": [3235], "bonded_neighbours_Å": {"O103": "H117 0.99, Zr99 2.18, Zr94 2.19", "O114": "Ta121 1.84, Zr97 2.24, Zr94 2.35", "H117": "O103 0.99", "Ta121": "O114 1.84, Cl123 2.27, Cl125 2.28, Cl124 2.35, Cl126 2.39"}, "bader_charges_e": {"O103": -1.37, "O114": -1.18, "H117": 0.66, "Ta121": 2.6}, "gap_eV": {"r²SCAN+rVV10": 3.54, "HSE06-D3(BJ)": 4.58}, "band_edges_from_the_vacuum_eV": {"r²SCAN+rVV10": {"highest_filled": -7.62, "lowest_empty": -4.09}, "HSE06-D3(BJ)": {"highest_filled": -8.38, "lowest_empty": -3.8}}, "dipole_e_Å": -0.34, "other_bonds_since_the_reactants": "Zr97–Cl126 formed"}, {"state": "the leaving gas", "is": "a molecule of HCl", "lengths_Å": {"H110–Cl122": 1.28}, "stiff_vibrations_per_cm": [2975], "bonded_neighbours_Å": {"H110": "Cl122 1.28", "Cl122": "H110 1.28"}, "bader_charges_e": {"H110": 0.3, "Cl122": -0.3}, "homo_lumo_gap_eV": {"r²SCAN+rVV10": 7.79, "HSE06-D3(BJ)": 8.3}}]}, "structures": {"about": "Positions in Å of the reacting groups and the atoms that hold them, with the vacuum along +z. The slab is periodic in its plane, so two bonded atoms may be printed a cell apart. The minima and saddles are r²SCAN+rVV10's.", "the path's start": "Zr94 1.69 2.78 15.62; Zr97 3.88 5.55 15.88; Zr99 -1.37 5.45 15.88; O103 0.34 4.24 16.56; H110 0.39 4.23 17.52; O114 2.78 4.06 17.37; H117 2.22 4.88 17.39; Ta121 3.34 3.85 19.36; Cl122 1.49 5.29 19.71; Cl123 5.02 2.40 18.64; Cl124 4.16 4.12 21.47; Cl125 1.96 2.06 19.80; Cl126 4.69 5.82 18.71", "saddle 1": "Zr94 1.69 2.80 15.64; Zr97 3.92 5.54 15.86; Zr99 -1.39 5.45 15.89; O103 0.30 4.23 16.55; H110 0.50 4.39 17.48; O114 2.73 4.15 17.34; H117 2.28 5.18 17.24; Ta121 3.24 3.92 19.26; Cl122 1.40 5.38 19.66; Cl123 4.98 2.47 18.65; Cl124 4.10 4.31 21.35; Cl125 1.88 2.14 19.77; Cl126 4.66 5.91 18.58", "saddle 2": "Zr94 1.70 2.78 15.63; Zr97 3.83 5.51 15.92; Zr99 -1.35 5.45 15.86; O103 0.50 4.45 16.45; H110 0.30 4.87 19.09; O114 2.95 3.91 17.27; H117 1.14 5.17 16.69; Ta121 3.39 3.69 19.04; Cl122 1.20 5.67 19.55; Cl123 5.05 2.16 18.82; Cl124 3.76 4.21 21.30; Cl125 1.59 2.37 19.56; Cl126 4.57 5.81 18.69", "the path's end": "Zr94 1.70 2.78 15.61; Zr97 3.83 5.52 15.91; Zr99 -1.35 5.46 15.86; O103 0.51 4.45 16.37; H110 0.82 5.49 20.44; O114 2.96 3.93 17.26; H117 1.13 5.15 16.68; Ta121 3.35 3.77 19.04; Cl122 1.26 5.94 19.31; Cl123 4.98 2.20 18.93; Cl124 3.57 4.36 21.31; Cl125 1.46 2.55 19.53; Cl126 4.63 5.82 18.68"}, "notes_on_the_results": {"doubts": ["The path's start lies 0.94 eV above the adsorbed complex. No path up to it was converged, so a higher saddle may lie there. Or a much easier way may start from that complex.", "Another proposed path, which might be lower, came to nothing in DFT. It reacted in another way first.", "At saddle 2 none of the step's own bonds is clearly forming or breaking: each is either well beyond a bond's length or little changed by the unstable mode, in which H110 moves most. So it's either a very loose saddle or that of another motion on the way, such as a group's turning. Values that rest on it are this path's, and a better path may lie lower.", "This path's product lies 1.2 eV above the lowest that was found in r²SCAN+rVV10, so the rise to it is this path's alone, and the step's may be far lower.", "The barrier counts from intermediate 1, in which a bond has already changed, and which lies 0.29 eV below the whole adsorbed gas."]}, "run_times": ["search for the step's paths with the learned potential PET-MAD and D3(BJ) (126 atoms): 4,508 s on 16 vCPUs (Intel Xeon).", "first guesses at the step's saddles with the learned potential PET-MAD and D3(BJ) (126 atoms): 416 s on 16 vCPUs (AMD EPYC).", "searches for saddles and their ends with a learned potential, and not DFT, 3 runs (126 atoms): 31 to 396 s each on one shared H100.", "turning groups about their bonds, with no energies: 2 s on 4 vCPUs (AMD EPYC).", "relaxations with a learned potential, and not DFT, 2 runs (124 to 126 atoms): 33 to 40 s each on one shared H100.", "checks of the proposed structures with the learned potential PET-MAD and D3(BJ), 2 runs (126 atoms): 52 to 924 s each on 8 vCPUs (AMD EPYC).", "r²SCAN+rVV10 relaxation in VASP, with the learned potential PET-MAD choosing the steps, 9 runs (120 to 126 atoms): 412 to 1,002 s each on 32 vCPUs (AMD EPYC, Intel Xeon).", "r²SCAN+rVV10 single point in VASP, after a rough start in RPBE, 15 runs (120 to 126 atoms): 236 to 758 s each on 32 vCPUs (AMD EPYC, Intel Xeon).", "r²SCAN+rVV10 relaxation of a molecule in VASP, with the learned potential PET-MAD choosing the steps, 2 runs (2 to 6 atoms): 92 to 480 s each on 8 vCPUs (AMD EPYC, Intel Xeon).", "r²SCAN+rVV10 single point of a molecule in VASP, after a rough start in RPBE, 2 runs (2 to 6 atoms): 83 to 684 s each on 8 vCPUs (AMD EPYC, Intel Xeon).", "r²SCAN+rVV10 search for saddles and their ends in VASP, with the learned potential PET-MAD choosing the steps, 3 runs (126 atoms): 4,292 to 38,853 s each on 32 vCPUs (AMD EPYC).", "search for the lowest product with the learned potential PET-MAD and D3(BJ) (126 atoms): 659 s on 16 vCPUs (AMD EPYC).", "rev-vdW-DF2 single point in VASP, after a rough start in RPBE, 8 runs (120 to 126 atoms): 258 to 1,098 s each on 16 vCPUs (AMD EPYC, Intel Xeon).", "RPBE single point in VASP, after a rough start in RPBE, 8 runs (120 to 126 atoms): 198 to 474 s each on 16 vCPUs (AMD EPYC, Intel Xeon).", "HSE06-D3(BJ) single point in VASP, after a rough start in RPBE, 8 runs (120 to 126 atoms): 600 to 1,130 s each on 32 vCPUs (AMD EPYC, Intel Xeon).", "rev-vdW-DF2 single point of a molecule in VASP, after a rough start in RPBE, 2 runs (2 to 6 atoms): 36 to 633 s each on 8 vCPUs (AMD EPYC, Intel Xeon).", "RPBE single point of a molecule in VASP, after a rough start in RPBE, 2 runs (2 to 6 atoms): 18 to 224 s each on 8 vCPUs (AMD EPYC, Intel Xeon).", "HSE06-D3(BJ) single point of a molecule in VASP, after a rough start in RPBE, 2 runs (2 to 6 atoms): 28 to 60 s each on 8 vCPUs (Intel Xeon).", "r²SCAN+rVV10 force constants by finite differences in VASP, 7 runs (120 to 126 atoms): 3,581 to 9,377 s each on 32 vCPUs (AMD EPYC, Intel Xeon).", "r²SCAN+rVV10 force constants by finite differences in VASP, 2 runs (2 to 6 atoms): 294 to 2,970 s each on 8 vCPUs (AMD EPYC, Intel Xeon)."]}